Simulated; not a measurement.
{"material": "amorphous Si₅₂Y₂₈B₂₀ oxynitride with 48% N", "nominal_atomic_percent": {"B": 8.27, "N": 28.16, "O": 30.51, "Si": 21.49, "Y": 11.57}, "how_its_cells_were_made": "The learned potential PET-MAD-S 1.6 cooled 6 melts of about 98 atoms (starting temperature 4000 to 4400 K) at 110 to 120 K/ps, with its pressure corrected to DFT's, to 45% of their starting temperature, and then to 300 K in a few ps. VASP, in r²SCAN+rVV10 without spin, then relaxed each glass's atoms and volume at 0 K. Springs kept the hot anions from pairing. So fast a quench leaves more disorder than a real glass has, and the composition may really crystallise or unmix.", "caution": "Some of these results are doubtful; see the notes after them.", "cells": 6, "density": {"method": "The volume that VASP's r²SCAN+rVV10 gave after the learned potential's quench.", "known_error": "It was 4% from the measured density (root mean square) in 45 oxide glasses and dense films.", "g_per_cm3": 3.47}, "thermal_conductivity": {"method": "Calculated by the harmonic theory of Allen and Feldman, in r²SCAN+rVV10 without spin, by our plane-wave PAW DFT code. That relaxed each cell's atoms again at its volume, to 0.003 eV/Å, and found its force constants by perturbation theory, at 500 eV and Γ. They were interpolated to 4×4×4 wavevectors, with the long-ranged forces of the Born charges. A mode's diffusivity sums its couplings to the others by the heat flux, and we gave that sum's delta function a Gaussian's standard deviation of 1.5 to 1.6 meV, which is four spacings of the lower half of the modes. The modes have Bose–Einstein statistics, and the structure is frozen at every temperature. Anharmonicity, the long free paths of sound waves, any electrons' heat and a film's interfaces are left out.", "known_error": "It usually reads low, and it failed its check on films. For about 55 bulk oxide glasses at room temperature, it gave a median 0.8 of the measured value, and 0.65 to 1.1 for eight in ten. About a quarter of those were measured as diffusivities, which we multiplied by our own heat capacities. For 19 oxide and nitride films the median was 0.8 too, but that range was 0.5 to 1.6, and it predicted the changes between one laboratory's films no better than assuming none. In–Zn and In–Ga–Zn oxides read 0.45 to 0.75, and no oxide of Hf or Zr could be checked. Other temperatures are nearly unchecked, and the cold values can be much lower still, as Si₃N₄'s was at 100 K.", "numerical_tests": "In tests on three to fourteen oxide cells each, other k-points, a higher cutoff or HSE06 moved the value at 300 K by under 2%. Twice the atoms moved Al₂O₃'s by 2%, and SiO₂'s by −1 ± 8%. VASP's force constants, with our own sum, agreed within 3% in two cells.", "at_300_k_w_per_m_k": 0.793, "its_standard_error_over_the_cells": 0.01, "by_cell_at_300_k_w_per_m_k": {"1": 0.801, "2": 0.758, "3": 0.785, "4": 0.751, "5": 0.828, "6": 0.838}, "thermal_diffusivity_at_300_k_mm2_per_s": 0.392, "by_temperature_w_per_m_k": {"100 K": 0.378, "150 K": 0.535, "200 K": 0.649, "250 K": 0.731, "300 K": 0.793, "400 K": 0.877, "500 K": 0.928, "600 K": 0.961}}, "minimum_thermal_conductivity": {"method": "Cahill and Pohl's formula, for comparison, with the speeds of sound from Voigt's averages of VASP's r²SCAN+rVV10 elastic constants. For those a learned potential proposed how the ions follow a strain.", "known_error": "For about 75 oxides and nitrides, the value at 300 K was a median 1.0 times the measured one, and 0.7 to 1.6 for eight in ten. Such cells' Young's moduli average about a fifth under the measured ones, so the speeds are probably a tenth low.", "longitudinal_and_transverse_speeds_km_per_s": [6.66, 3.6], "at_300_k_w_per_m_k": 1.2, "at_high_temperature_w_per_m_k": 1.4}, "thermodynamics": {"method": "Our harmonic sums over the same r²SCAN+rVV10 modes of our DFT code, at constant volume.", "known_error": "They weren't checked against measurements. They leave out anharmonicity, expansion, the glass transition and the configurational entropy.", "heat_capacity_j_per_g_k": {"100 K": 0.206, "150 K": 0.325, "200 K": 0.428, "250 K": 0.513, "300 K": 0.584, "400 K": 0.689, "500 K": 0.759, "600 K": 0.807}, "vibrational_entropy_at_300_k_j_per_k_and_mole_of_atoms": 14.3, "zero_point_energy_mev_per_atom": 100.0}, "vibrations": {"method": "Our sums over the same harmonic r²SCAN+rVV10 modes and Allen–Feldman diffusivities of our DFT code, with the cells pooled. A participation ratio is 1 where all atoms share a mode's energy equally.", "known_error": "They weren't checked against measurements. In four cells of various glasses, VASP's wavenumbers agreed within about 5 cm⁻¹ (root mean square). So small a cell describes the lowest band poorly, and overstates a localised mode's participation ratio.", "columns": ["per cent of the modes", "their mean diffusivity in mm²/s", "per cent of the conductivity at 300 K", "their mean participation ratio at Γ", "per cent of the infrared intensity at Γ, by the Born charges of every cell"], "by_wavenumber_per_cm": {"0 to 100": [4.8, 0.781, 15.6, 0.17, 0.6], "100 to 200": [13.6, 0.518, 28.1, 0.29, 2.6], "200 to 300": [12.6, 0.418, 19.5, 0.41, 4.1], "300 to 400": [11.6, 0.366, 14.1, 0.42, 4.6], "400 to 500": [11.1, 0.321, 10.2, 0.39, 7.8], "500 to 600": [8.7, 0.254, 5.4, 0.34, 6.1], "600 to 700": [6.3, 0.159, 2.0, 0.24, 4.4], "700 to 800": [6.7, 0.17, 1.8, 0.23, 9.7], "800 to 900": [6.6, 0.154, 1.2, 0.17, 14.6], "900 to 1000": [6.6, 0.183, 1.1, 0.15, 13.9], "1000 to 1100": [4.1, 0.158, 0.5, 0.1, 8.4], "1100 to 1200": [3.2, 0.124, 0.2, 0.07, 8.2], "1200 to 1300": [1.9, 0.105, 0.1, 0.05, 5.0], "1300 to 1400": [1.2, 0.115, 0.0, 0.04, 4.6], "1400 to 1500": [0.5, 0.054, 0.0, 0.03, 1.5], "1500 to 1600": [0.1, 0.086, 0.0, 0.03, 0.3], "1700 to 1800": [0.1, 0.019, 0.0, 0.02, 0.9], "1800 to 1900": [0.3, 0.041, 0.0, 0.02, 2.0], "1900 to 2000": [0.1, 0.016, 0.0, 0.02, 0.6]}}, "dielectric_response": {"method": "Perturbation theory in r²SCAN+rVV10 by our DFT code, on a shifted 2×2×2 mesh, with the ions' part from the harmonic modes at Γ. One soft mode can dominate that part in a cell, so these are medians over every cell.", "known_error": "These weren't themselves checked against measurements. In 356 oxide cells both constants were a median 2% above those of a method in VASP, whose static constant erred by about 25% against measured oxides. That one was 1.6 to 1.8 times too high for five of nine films with much La or Zr, and only 0.4 to 0.6 of the four highest measured constants, those of Nb₂O₅, SrTa₂O₆, LaLuO₃ and a bismuth borate.", "electronic_dielectric_constant": 3.52, "static_dielectric_constant": 10.4, "mean_born_charges_e": {"B": 1.99, "N": -2.32, "O": -2.05, "Si": 3.22, "Y": 3.66}}, "notes_on_the_results": {"caution": ["In these cells, as last relaxed in r²SCAN+rVV10 by our DFT code, boron has only two neighbours within 2 Å at 10 of 49 sites. The learned potential's fast quench often leaves such atoms, which a real glass needn't have. In r²SCAN+rVV10, cells with them typically have a harmonic mode at 1,800 to 2,100 cm⁻¹, which cells without them lack."]}, "run_times": ["r²SCAN+rVV10 relaxation, perturbation theory with a field and Allen–Feldman sums in our DFT code, 6 runs (97 to 99 atoms): 358 to 425 s each on 16 vCPUs (AMD EPYC)."]}